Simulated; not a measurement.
{"material": "amorphous SiO₂/largely crystalline HfO₂ with an oxide layer of 50% Mo and 50% Tm", "family": "dipole layers between amorphous silica and largely crystalline hafnia", "design": {"dopant": "Mo", "codopant": "Tm", "share": 50}, "added_cations_1e14_per_cm2": {"Mo": 3.63, "Tm": 3.63}, "method": "Learned potentials made this structure. NEP89 quenched the two films, and PET-MAD relaxed them, and then, with every mass set to 25 u, melted the middle of the stack at 5000 K, held it at 3200 K for 4.5 ps, cooled it to 1400 K in 9 ps and then to 100 K, and relaxed it. r²SCAN in our DFT code at 500 eV (PAW, Γ point, dipole correction) then relaxed it for up to 12 steps, towards 0.12 eV/Å. Atoms tagged 0 stayed where the potentials put them, and those tagged 2 moved as one body. The undoped stacks' and crystalline oxides' values were calculated beforehand in our DFT code, with the same PAW files. A threshold shift is the vacuum step of a blank, which is the same stack with a layer of HfO₂, less this stack's. The learned potential is poor for open 4f shells, so it melted Lu in place of Tm, and only the DFT relaxation tells the two apart. There Tm is trivalent, with its 4f electrons held in the core, so their levels are left out of the gap.", "check_against_measurements": "This method missed its check: for six elements, differences between mean shifts were 0.32 V off, where 0.25 was allowed and predicting no change gives 0.44. That supports a large change's direction, and not its size. The other quantities are unchecked. No measured shift was compared for Mo. No measured shift was compared for Tm.", "limits": "There is no silicon channel, gate metal or fixed charge, and the layer was put at the interface by hand. The potentials have no explicit long-range electrostatics. PET-MAD's energies favour large dipoles more than r²SCAN's do, so it probably exaggerates differences between layers. The slab's free faces can set its gap. The melt's height is fixed by an assumed volume for each oxide, which the added thickness mostly repeats.", "note": "This is one small glass. Its step scatters from glass to glass by 0.6 to 1.2 V, depending on the layer, so only the mean of many is a prediction. A state's shares are as our DFT code divides it among the atoms, and another division would give other shares.", "caution": "Some of these results are doubtful; see the notes after them.", "zero_of_the_shifts": "The blank only adds HfO₂ to HfO₂, which should shift nothing, yet its vacuum step lies 0.26 ± 0.05 V from that of the stack with no layer, for an unknown cause. So the zero of these shifts is unsure by about that much, and those from the blank were mostly more negative than the measured ones. This layer's mean shift is negative from the blank and positive from the stack with no layer, so the calculation doesn't show which way it moves a threshold.", "threshold_shift_of_all_cells_V": {"mean": -0.023, "standard_error": 0.073, "cells": 126, "mean_from_the_stack_with_no_layer": 0.239}, "r2SCAN": {"vacuum_step_hafnia_less_silica_eV": -1.419, "slab_gap_eV": 2.055, "highest_filled_state_shares": {"O": 0.95, "Si": 0.0, "Hf": 0.03, "Tm": 0.01, "Mo": 0.01}, "lowest_empty_state_shares": {"O": 0.38, "Si": 0.02, "Hf": 0.0, "Tm": 0.01, "Mo": 0.59}, "threshold_shift_V": -0.221, "largest_force_left_eV_per_angstrom": 3.032, "dopants": {"Mo": {"effective_coordination_number": 4.21, "oxygen_bond_angstrom": 1.807, "share_of_its_oxygens_on_Si": 0.39, "share_of_its_oxygens_on_Hf": 0.39}, "Tm": {"effective_coordination_number": 4.65, "oxygen_bond_angstrom": 2.176, "share_of_its_oxygens_on_Si": 0.18, "share_of_its_oxygens_on_Hf": 0.65}}, "Si_O_Si_bridges": 41, "oxygens_on_one_Si": 15, "O_O_bonds": 0}, "HSE06_on_that_structure": {"vacuum_step_hafnia_less_silica_eV": -1.513, "slab_gap_eV": 3.102}, "structure_from_the_learned_potentials": {"cell_angstrom": [10.5, 10.5, 30.0], "elements": "O O Si O Si O Si O O O O Si O Si O O Si O O O O O O Si O O O O Si O O O Si Si Si O O Si O O Si O Si O O Si Si O O Si O Si Si O Si Si O O O O O O O O O O O Si O O Si Si O O Hf Hf O O O Hf Hf O O O O Hf Hf O Hf O Hf Hf O O O O O O O Hf Hf O O O O O O O O O Hf Hf O O O Hf Hf O O Hf O Hf O O O O Hf O Hf Hf O Hf Hf O O O O O Hf O Hf O O O O O Tm O Tm O Tm O Tm O O Mo O O O Mo O Mo Mo O O O O O O O", "tags": "00001100111011010101000000110000100001011011001110101111010001100100101011122122111212212221211121221111211112211212122221222111222112221212122111111111111111111111111111", "positions_angstrom": [[2.664, 7.051, 7.528], [5.564, 3.476, 8.0], [6.219, 0.589, 7.03], [2.446, 10.055, 8.94], [5.507, 3.943, 11.588], [8.01, 9.998, 10.262], [6.163, 3.412, 6.499], [1.375, 8.033, 5.496], [4.692, 0.045, 16.994], [6.366, 6.586, 9.877], [9.687, 6.213, 12.808], [8.824, 4.387, 7.317], [5.152, 5.486, 12.031], [5.299, 1.072, 12.021], [7.292, 1.156, 8.142], [9.235, 7.715, 18.72], [5.41, 6.345, 6.006], [3.847, 7.356, 9.775], [6.736, 7.254, 5.696], [0.038, 10.27, 10.002], [0.376, 8.959, 7.747], [8.032, 5.595, 7.997], [9.531, 3.603, 8.558], [0.558, 3.048, 8.58], [3.46, 4.846, 8.578], [6.916, 9.828, 6.295], [5.14, 2.647, 12.53], [6.047, 1.126, 10.574], [0.179, 8.973, 6.149], [4.008, 6.889, 5.312], [3.392, 2.081, 8.6], [5.607, 4.732, 5.682], [0.898, 3.848, 11.501], [7.649, 8.38, 6.487], [3.836, 6.4, 8.455], [9.908, 4.815, 6.177], [5.872, 1.86, 6.033], [8.836, 7.02, 11.76], [5.21, 6.528, 7.604], [1.606, 8.306, 10.388], [8.39, 3.147, 11.522], [7.77, 8.082, 8.098], [5.956, 6.776, 11.432], [8.906, 6.678, 10.16], [9.162, 8.438, 5.85], [3.307, 0.58, 7.978], [7.747, 6.761, 9.038], [9.654, 8.456, 11.724], [8.466, 2.039, 10.331], [0.934, 4.253, 6.071], [1.587, 5.275, 11.488], [4.21, 3.451, 8.864], [7.443, 0.946, 9.76], [7.308, 0.892, 17.903], [1.026, 9.3, 9.198], [9.412, 9.951, 11.12], [0.987, 2.714, 5.45], [4.535, 3.551, 10.398], [1.383, 4.032, 7.601], [1.86, 5.415, 5.438], [4.829, 0.07, 7.726], [1.167, 3.019, 10.087], [6.069, 0.454, 13.309], [2.594, 0.757, 6.522], [7.766, 3.491, 6.518], [7.074, 4.063, 11.17], [0.278, 0.039, 5.642], [2.464, 6.873, 5.908], [7.302, 7.043, 12.25], [0.528, 1.597, 7.831], [8.12, 7.47, 17.438], [1.073, 1.298, 6.301], [0.251, 8.152, 14.469], [10.041, 6.834, 20.961], [3.586, 5.008, 20.513], [2.338, 8.479, 24.268], [0.867, 8.482, 22.874], [9.454, 0.43, 12.36], [8.838, 8.49, 22.667], [2.34, 1.477, 24.267], [3.056, 8.375, 20.58], [9.503, 0.008, 15.142], [7.65, 5.892, 18.013], [1.192, 10.23, 24.688], [5.088, 5.14, 19.127], [2.339, 4.975, 24.265], [10.256, 3.228, 23.152], [0.781, 6.649, 17.015], [7.592, 4.98, 24.252], [3.637, 6.728, 24.637], [5.002, 6.729, 23.162], [0.821, 0.556, 19.953], [3.636, 10.228, 24.643], [1.711, 8.595, 18.905], [5.136, 1.097, 19.567], [4.354, 8.732, 19.056], [8.839, 1.479, 22.67], [8.549, 6.976, 15.885], [0.87, 4.978, 22.869], [5.0, 10.229, 23.164], [6.03, 10.13, 18.643], [7.403, 6.717, 20.616], [0.414, 2.471, 20.107], [4.64, 6.882, 20.992], [3.584, 8.483, 22.682], [4.796, 3.45, 21.06], [6.952, 9.287, 20.2], [9.664, 2.677, 17.317], [8.612, 9.08, 16.816], [6.114, 8.48, 22.868], [5.003, 3.228, 23.161], [0.979, 3.239, 18.333], [1.985, 1.158, 18.197], [6.116, 1.477, 22.875], [6.614, 8.105, 17.805], [10.257, 6.729, 23.15], [8.69, 8.502, 20.608], [8.889, 6.732, 24.62], [6.446, 10.227, 24.686], [7.591, 8.48, 24.253], [8.842, 4.981, 22.667], [0.59, 6.822, 19.087], [1.192, 3.229, 24.688], [8.887, 10.232, 24.63], [3.588, 1.476, 22.681], [10.032, 9.976, 21.067], [8.076, 0.796, 13.774], [10.098, 0.047, 18.493], [7.594, 1.478, 24.258], [10.254, 10.232, 23.155], [3.636, 3.225, 24.637], [5.934, 6.907, 19.33], [5.623, 2.974, 19.281], [6.116, 4.98, 22.867], [6.447, 3.233, 24.683], [1.194, 6.726, 24.683], [2.514, 10.248, 20.707], [8.887, 3.231, 24.623], [9.06, 0.742, 17.03], [3.588, 4.975, 22.681], [2.933, 9.956, 17.793], [0.87, 1.48, 22.872], [6.448, 6.731, 24.681], [10.377, 4.915, 18.955], [3.745, 2.436, 14.831], [3.998, 0.091, 11.514], [7.847, 3.826, 17.271], [8.062, 2.584, 12.979], [1.101, 6.948, 12.574], [7.528, 3.5, 19.403], [8.673, 5.063, 20.368], [9.779, 3.92, 11.532], [5.5, 1.648, 15.832], [1.432, 3.1, 12.92], [5.154, 8.204, 11.625], [1.988, 2.642, 14.682], [3.523, 6.541, 16.866], [7.605, 1.796, 15.509], [1.524, 3.567, 16.141], [3.494, 8.814, 11.052], [2.139, 6.532, 20.403], [2.188, 7.137, 16.005], [9.152, 8.586, 15.029], [1.381, 1.1, 14.966], [2.206, 6.38, 14.407], [2.617, 4.02, 19.122], [5.794, 3.167, 17.241], [2.8, 8.439, 12.561], [2.386, 8.969, 16.144], [7.942, 9.003, 13.851]]}, "structure_after_r2SCAN": {"cell_angstrom": [10.5, 10.5, 30.0], "elements": "O O Si O Si O Si O O O O Si O Si O O Si O O O O O O Si O O O O Si O O O Si Si Si O O Si O O Si O Si O O Si Si O O Si O Si Si O Si Si O O O O O O O O O O O Si O O Si Si O O Hf Hf O O O Hf Hf O O O O Hf Hf O Hf O Hf Hf O O O O O O O Hf Hf O O O O O O O O O Hf Hf O O O Hf Hf O O Hf O Hf O O O O Hf O Hf Hf O Hf Hf O O O O O Hf O Hf O O O O O Tm O Tm O Tm O Tm O O Mo O O O Mo O Mo Mo O O O O O O O", "tags": "00001100111011010101000000110000100001011011001110101111010001100100101011122122111212212221211121221111211112211212122221222111222112221212122111111111111111111111111111", "positions_angstrom": [[2.664, 7.051, 7.528], [5.564, 3.476, 8.0], [6.219, 0.589, 7.03], [2.446, 10.055, 8.94], [5.454, 3.839, 11.646], [7.994, 9.932, 10.236], [6.163, 3.412, 6.499], [1.375, 8.033, 5.496], [4.168, -0.581, 16.97], [6.351, 6.547, 9.884], [9.654, 6.112, 12.833], [8.824, 4.387, 7.317], [5.122, 5.395, 12.063], [5.195, 0.935, 11.963], [7.292, 1.156, 8.142], [8.747, 7.029, 18.586], [5.41, 6.345, 6.006], [3.843, 7.299, 9.793], [6.736, 7.254, 5.696], [0.036, 10.228, 10.047], [0.376, 8.959, 7.747], [8.032, 5.595, 7.997], [9.531, 3.603, 8.558], [0.558, 3.048, 8.58], [3.46, 4.846, 8.578], [6.916, 9.828, 6.295], [5.032, 2.496, 12.51], [5.959, 0.998, 10.524], [0.179, 8.973, 6.149], [4.008, 6.889, 5.312], [3.392, 2.081, 8.6], [5.607, 4.732, 5.682], [0.844, 3.677, 11.587], [7.649, 8.38, 6.487], [3.836, 6.4, 8.455], [9.908, 4.815, 6.177], [5.872, 1.86, 6.033], [8.866, 6.923, 11.744], [5.21, 6.528, 7.604], [1.629, 8.268, 10.309], [8.332, 3.003, 11.65], [7.77, 8.082, 8.098], [5.935, 6.68, 11.453], [8.911, 6.62, 10.14], [9.162, 8.438, 5.85], [3.307, 0.58, 7.978], [7.735, 6.751, 9.044], [9.629, 8.373, 11.728], [8.39, 1.968, 10.394], [0.934, 4.253, 6.071], [1.561, 5.079, 11.764], [4.21, 3.451, 8.864], [7.399, 0.88, 9.762], [6.642, 0.447, 17.849], [1.03, 9.31, 9.188], [9.383, 9.858, 11.126], [0.987, 2.714, 5.45], [4.548, 3.518, 10.391], [1.383, 4.032, 7.601], [1.86, 5.415, 5.438], [4.829, 0.07, 7.726], [1.135, 3.012, 10.096], [5.954, 0.238, 13.208], [2.594, 0.757, 6.522], [7.766, 3.491, 6.518], [7.037, 3.944, 11.322], [0.278, 0.039, 5.642], [2.464, 6.873, 5.908], [7.316, 6.914, 12.21], [0.528, 1.597, 7.831], [7.607, 6.972, 17.356], [1.073, 1.298, 6.301], [-0.019, 7.841, 14.694], [9.326, 6.077, 20.856], [2.855, 4.378, 20.406], [1.634, 7.745, 24.112], [0.164, 7.748, 22.719], [9.34, 0.291, 12.407], [8.134, 7.756, 22.512], [1.636, 0.743, 24.112], [2.426, 7.642, 20.482], [9.213, -0.339, 15.267], [6.83, 5.43, 17.688], [0.488, 9.496, 24.533], [4.319, 4.324, 18.961], [1.635, 4.241, 24.11], [9.552, 2.494, 22.997], [0.544, 5.936, 17.02], [6.888, 4.247, 24.096], [2.933, 5.994, 24.482], [4.298, 5.996, 23.006], [0.182, 0.209, 20.13], [2.932, 9.494, 24.487], [1.37, 7.612, 18.768], [4.19, 0.433, 19.251], [3.996, 8.185, 19.258], [8.135, 0.746, 22.514], [8.127, 6.613, 15.8], [0.167, 4.244, 22.714], [4.296, 9.495, 23.009], [5.566, 9.533, 18.682], [6.604, 6.284, 20.242], [-0.195, 2.164, 20.213], [3.948, 6.081, 20.757], [2.88, 7.749, 22.526], [3.928, 2.7, 20.856], [6.691, 9.198, 20.243], [9.082, 2.172, 17.235], [8.127, 8.659, 16.842], [5.41, 7.747, 22.713], [4.299, 2.494, 23.006], [0.219, 2.693, 18.243], [1.447, 0.935, 18.404], [5.412, 0.744, 22.72], [6.152, 7.701, 17.811], [9.553, 5.996, 22.995], [8.084, 7.852, 20.422], [8.185, 5.999, 24.464], [5.742, 9.493, 24.531], [6.887, 7.747, 24.098], [8.138, 4.248, 22.511], [0.137, 5.854, 19.108], [0.488, 2.496, 24.533], [8.183, 9.498, 24.475], [2.884, 0.742, 22.526], [9.531, 9.265, 20.944], [7.914, 0.54, 13.791], [9.639, -0.241, 18.556], [6.89, 0.744, 24.102], [9.55, 9.498, 22.999], [2.932, 2.491, 24.482], [5.07, 6.219, 18.851], [4.963, 2.317, 19.104], [5.412, 4.247, 22.712], [5.743, 2.499, 24.527], [0.49, 5.993, 24.528], [1.902, 9.611, 20.302], [8.183, 2.497, 24.468], [8.473, 0.248, 17.084], [2.884, 4.242, 22.526], [2.556, 9.748, 18.219], [0.166, 0.747, 22.717], [5.744, 5.997, 24.526], [9.301, 4.293, 18.688], [3.463, 1.898, 14.82], [3.875, -0.049, 11.506], [7.28, 3.334, 17.194], [7.985, 2.383, 13.089], [1.119, 6.676, 13.018], [6.823, 2.909, 19.316], [7.841, 4.538, 20.288], [9.731, 3.756, 11.655], [5.118, 0.956, 15.833], [1.32, 2.741, 12.887], [5.054, 8.049, 11.721], [1.707, 2.006, 14.58], [3.46, 6.219, 17.446], [7.225, 1.364, 15.535], [1.005, 2.75, 16.064], [3.401, 8.665, 11.095], [1.402, 5.926, 20.783], [2.046, 6.794, 16.55], [8.83, 8.234, 15.073], [1.2, 0.4, 14.524], [2.314, 6.354, 14.834], [1.376, 4.336, 18.88], [5.221, 2.606, 17.121], [2.648, 8.251, 12.571], [1.968, 8.568, 16.566], [7.744, 8.784, 13.823]]}, "notes_on_the_results": {"known_limit": "Where our DFT code holds a lanthanide's 4f shell in the core, it uses pslibrary's PAW files with an added f projector. That projector was set by agreement with VASP, so a repeat in VASP isn't wholly independent. "}, "run_times": ["melt and quench of 2 cells with the learned potential PET-MAD, 64 runs (170 atoms): 2,460 to 6,256 s each on 4 vCPUs (AMD EPYC, Intel Xeon).", "r²SCAN relaxation in our DFT code, 127 runs (170 atoms): 142 to 1,276 s each on 16 vCPUs (AMD EPYC, Intel Xeon).", "HSE06 single point in our DFT code, 4 runs (170 atoms): 620 to 1,234 s each on 16 vCPUs (AMD EPYC, Intel Xeon)."]}